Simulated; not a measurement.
{"material": "amorphous Ta₈₀P₂₀", "nominal_atomic_percent": {"P": 20.0, "Ta": 80.0}, "how_its_cells_were_made": "The learned potential PET-MAD-S 1.6 cooled 6 melts of about 100 atoms (starting temperature 3300 to 3500 K) at 36 to 38 K/ps, with its pressure corrected to DFT's, to 45% of their starting temperature, and then to 300 K in a few ps. VASP, in r²SCAN at one k-point, without spin, then relaxed each glass's atoms and volume at 0 K. So fast a quench leaves more disorder than a real glass has, and the composition may really crystallise or unmix.", "cell": "Number 3 of 6. One cell's values scatter about the glass's.", "atoms_in_the_cell": {"P": 20, "Ta": 80}, "structure": {"method": "A learned potential's quench, relaxed in r²SCAN by VASP.", "cubic_cell_side_angstrom": 11.983, "positions_angstrom": {"P": [[2.0, 0.96, 5.77], [9.8, 1.39, 11.57], [11.73, 8.15, 9.9], [9.79, 11.32, 6.98], [4.92, 1.38, 6.83], [2.7, 9.13, 5.84], [5.2, 6.41, 7.19], [5.77, 3.54, 4.23], [2.44, 4.25, 10.08], [1.81, 5.72, 3.76], [4.81, 7.29, 1.65], [8.24, 7.78, 5.32], [11.79, 3.14, 2.14], [1.23, 11.03, 0.17], [8.82, 10.89, 9.7], [6.12, 10.23, 4.04], [10.04, 11.26, 3.66], [8.76, 7.08, 8.58], [8.47, 2.52, 8.08], [5.7, 10.02, 7.94]], "Ta": [[0.28, 1.51, 0.22], [0.45, 1.33, 3.82], [6.15, 3.91, 11.1], [10.3, 8.37, 3.72], [7.16, 7.98, 3.04], [4.39, 0.05, 8.96], [2.08, 6.74, 1.32], [5.07, 2.75, 1.86], [9.49, 1.15, 5.25], [8.17, 9.39, 7.85], [10.69, 3.58, 7.22], [4.59, 4.05, 6.45], [1.79, 6.63, 10.23], [1.13, 8.27, 3.86], [3.11, 6.63, 5.72], [1.32, 0.35, 9.84], [2.3, 11.02, 4.15], [7.59, 1.19, 10.1], [11.58, 5.94, 2.51], [4.47, 5.27, 9.31], [6.26, 10.17, 10.34], [6.36, 7.56, 9.14], [4.04, 5.2, 0.23], [11.79, 10.56, 5.45], [11.01, 5.94, 8.7], [11.94, 5.97, 5.6], [11.86, 8.54, 0.88], [10.04, 1.18, 2.07], [3.67, 1.98, 4.33], [6.45, 1.04, 4.84], [9.19, 9.81, 1.72], [9.66, 3.62, 10.21], [5.71, 9.8, 1.31], [2.69, 9.53, 1.64], [0.34, 3.09, 9.54], [6.84, 5.26, 1.72], [7.51, 0.05, 2.67], [5.9, 8.5, 6.0], [9.33, 8.56, 10.68], [2.29, 3.45, 2.27], [11.17, 6.14, 11.52], [4.25, 5.32, 3.28], [7.79, 3.51, 5.9], [4.19, 8.59, 3.78], [3.73, 10.97, 11.48], [10.86, 10.98, 11.43], [9.26, 7.08, 1.29], [7.3, 0.15, 7.53], [1.78, 5.15, 7.72], [1.77, 9.53, 10.21], [6.79, 7.69, 0.01], [1.68, 3.7, 5.33], [10.23, 0.99, 9.06], [2.56, 0.73, 1.56], [6.39, 5.89, 5.0], [0.03, 1.13, 7.1], [0.11, 10.84, 2.42], [2.77, 2.38, 8.1], [8.97, 5.71, 3.67], [5.78, 2.62, 8.73], [8.33, 10.31, 5.11], [8.12, 11.42, 0.07], [5.63, 0.69, 0.03], [7.56, 4.82, 8.41], [4.62, 11.74, 2.82], [0.96, 4.31, 0.15], [8.34, 5.8, 10.93], [9.26, 5.8, 6.38], [4.49, 11.06, 5.95], [4.06, 8.06, 11.24], [7.74, 2.39, 0.67], [3.52, 2.35, 11.13], [1.04, 8.06, 7.5], [10.62, 3.52, 4.35], [1.99, 10.96, 7.46], [3.67, 8.27, 8.3], [9.72, 4.22, 1.26], [10.42, 8.33, 6.65], [8.02, 2.94, 3.25], [11.4, 10.37, 8.59]]}}, "density": {"method": "The volume that VASP's r²SCAN gave after the learned potential's quench.", "known_error": "Against 31 measured amorphous metals it was 3% high on average, and its root-mean-square error in a change was 9%.", "g_per_cm3": 14.6}, "resistivity": {"method": "Calculated by the Kubo–Greenwood formula, in r²SCAN without spin, by our plane-wave PAW DFT code, at 500 eV on a shifted 3×3×3 mesh. The formula's delta function is broadened to a half-width of 0.1 eV at 1/e of its height. The conductivity is averaged over the axes. The structure is VASP's relaxed one, with no thermal motion, so the temperature enters only by the Fermi function. Spin–orbit coupling, localisation beyond the cell, and a real sample's impurities, voids and surfaces are left out.", "known_error": "It narrowly missed our bar on 93 measured amorphous metals with under 40% of Mn, Fe and Co. It was about 10% low on average, and the root-mean-square error of the logarithm was 26% (32% among films), against 53% for one constant. By a split made afterwards, the 71 that are based on transition metals give 21% against 28%, with 83% of clearly different pairs in the right order, where our bar is 85%. All ten that measure over 300 µΩ cm came out at 0.4 to 0.7 of that. Only one of the 93 held nitrogen, and none was a boride or phosphide of an early transition metal.", "cautions": ["Some of these results are doubtful; see the notes after them."], "at_300_k_microohm_cm": 188.0, "at_other_broadenings_microohm_cm": {"0.05 eV": 198.0, "0.2 eV": 178.0, "0.4 eV": 174.0}, "notes_on_the_results": {"cautions": ["In this cell, the program found no broadening at which the conductivity is level at 300 K.", "Among the checked alloys that were calculated at 100 to 200 µΩ cm, one constant did as well as this method (22%), so a small difference from another such alloy may not be real."]}}, "density_of_states": {"method": "Our sums over the same levels, in r²SCAN without spin, by our plane-wave PAW DFT code, each broadened by exp(−x²/s²) with s = 0.15 eV, and counting both spins.", "known_error": "It wasn't checked against measurements. A measured Sommerfeld coefficient is larger than the bare one, by the electrons' coupling to vibrations and spins.", "at_the_fermi_level_per_ev_and_atom": 0.61}, "run_times": ["r²SCAN ground state and Kubo–Greenwood sums in our DFT code (100 atoms): 309 s on 16 vCPUs (AMD EPYC)."]}